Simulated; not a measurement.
{"material": "amorphous Hf₅₄Al₂₁Sc₁₅Mg₁₀ oxide", "family": "amorphous high-κ oxides", "design": {"base": "Hf", "second": "Sc", "second_percent": 15, "third": "Al", "third_percent": 21, "fourth": "Mg", "fourth_percent": 10, "nitrogen": 0}, "nominal_atomic_percent": {"Al": 7.72, "Hf": 19.85, "Mg": 3.68, "O": 63.24, "Sc": 5.51}, "method": "One cell of this glass, which learned potentials quenched from the melt and DFT then relaxed. One cell's values scatter about the glass's. Springs kept the hot anions from pairing. So fast a quench leaves more disorder than a real glass has, and the composition may really crystallise or unmix. VASP then calculated the cells in r²SCAN+rVV10 at one k-point, without spin. A cell counts as relaxed if no force is over 0.15 eV/Å. A learned potential proposes how the ions follow a strain or a field, and directions in which it slides are pinned. That can leave one cell's modulus a fifth too high. The moduli are Voigt's averages, an upper bound. Neighbours are counted within 1.32 times the cation's usual distance to its three nearest anions, and their means are over the cations. The mean bond length averages each kind of bond's median. The formation energy is from the elements' crystals and molecules, whose runs had their own cutoff and k-meshes, with no correction. The electrons' responses are plain r²SCAN's. The spectrum is of independent electrons on a finer mesh, with the empty bands raised by HSE06's shift. Tauc's line is fitted where α is 30,000 to 200,000 per cm, and no gap is given where it ends well below the cells' lowest transitions. The index is at 633 nm, from ε∞ in a finite field, with that spectrum's dispersion.", "check_against_measurements": {"summary": "Against measurements on dense films and bulk glasses of oxides and oxynitrides, this method's mean error, and its root-mean-square error in a change, were: density 1% low and 5% (45 cases); Young's modulus 18% low and 21% (29 cases); index 1% high and 3% (34 cases); dielectric constant κ 3% low and 37% (76 cases); Tauc gap 13% low and 23% (31 cases, and 1 with no value). Over amorphous materials of all sorts, they were 1% high and 2% for 50 bond lengths, and 1% high and 13% for 53 coordination numbers. No formation energy or thermal conductivity was compared.", "properties": {"density": {"bar": "met", "least_change_taken_as_resolved": "12%"}, "Young's modulus": {"bar": "missed, with an error in a change of 21% (23% among films), against a bar of 11% and 64% for predicting no change", "least_change_taken_as_resolved": "26%"}, "refractive index": {"bar": "missed, with an error in a change of 4.1% among films, against a bar of 3.5% and 19% for predicting no change", "least_change_taken_as_resolved": "7%"}, "dielectric constant κ": {"bar": "missed, with an error in a change of 37% (45% among films), against a bar of 15% and 90% for predicting no change", "least_change_taken_as_resolved": "57%"}, "Tauc gap": {"bar": "missed, with an error in a change of 23%, against a bar of 9% and 39% for predicting no change", "least_change_taken_as_resolved": "26%"}, "mean bond length": {"bar": "missed, with an error in a change of 2.7% among films, against a bar of 2% and 22% for predicting no change", "least_change_taken_as_resolved": "4%"}, "mean coordination number": {"bar": "missed, with an error in a change of 13% (15% among films), against a bar of 10% and 69% for predicting no change", "least_change_taken_as_resolved": "17%"}}}, "atoms_in_the_cell": {"Al": 8, "Hf": 20, "Mg": 4, "O": 65, "Sc": 6}, "density_g_per_cm3": 7.313, "youngs_modulus_gpa": 165.747, "mean_coordination": 6.0, "mean_bond_length_angstrom": 2.068, "formation_energy_ev_per_atom": -3.581, "static_dielectric_constant": 17.871, "refractive_index": 2.017, "tauc_gap_ev": 5.494, "bulk_modulus_gpa": 128.771, "shear_modulus_gpa": 64.469, "electronic_dielectric_constant": 3.96, "hse06_gap_between_levels_at_gamma_ev": 5.556, "failures": [], "structure_from_the_learned_potential": {"cubic_cell_side_angstrom": 10.581, "positions_angstrom": {"Al": [[1.295, 3.136, 6.384], [6.554, 5.231, 2.636], [9.193, 8.833, 6.099], [4.078, 3.72, 2.577], [4.59, 0.756, 10.292], [6.115, 2.323, 1.077], [8.791, 0.297, 8.271], [8.703, 6.422, 3.812]], "Hf": [[3.383, 0.471, 7.485], [4.831, 9.738, 2.583], [9.056, 5.554, 0.818], [8.759, 9.496, 3.189], [1.425, 5.638, 9.73], [8.259, 3.108, 6.302], [3.837, 6.664, 7.075], [6.099, 8.685, 8.044], [0.65, 6.17, 6.518], [6.206, 7.81, 5.036], [5.03, 6.459, 0.449], [3.253, 6.291, 3.817], [0.426, 4.296, 3.733], [1.634, 0.093, 1.484], [8.227, 2.723, 3.165], [0.548, 7.641, 1.653], [4.699, 3.515, 6.151], [3.228, 8.682, 9.935], [7.046, 5.475, 8.403], [2.902, 1.326, 4.27]], "Mg": [[1.725, 8.966, 4.616], [0.153, 0.69, 5.771], [6.532, 1.559, 8.222], [7.911, 8.94, 10.357]], "O": [[1.55, 4.625, 5.469], [10.249, 2.905, 2.427], [8.394, 7.933, 4.726], [8.452, 4.879, 2.702], [9.562, 9.867, 9.68], [5.528, 5.044, 9.71], [6.222, 6.695, 6.936], [9.954, 10.097, 7.218], [2.848, 6.75, 0.265], [4.84, 0.507, 4.141], [4.39, 3.019, 1.013], [7.247, 7.442, 9.25], [7.261, 9.233, 6.361], [2.423, 4.512, 2.881], [7.928, 1.2, 6.846], [8.356, 0.804, 3.914], [3.887, 4.67, 7.677], [6.932, 6.187, 1.181], [4.688, 10.02, 8.957], [10.363, 2.433, 7.029], [8.817, 1.817, 9.211], [6.819, 2.712, 4.928], [4.554, 7.853, 3.726], [1.823, 7.531, 3.144], [10.546, 4.254, 10.478], [10.181, 5.992, 4.695], [3.371, 10.339, 0.567], [9.153, 7.434, 2.297], [10.353, 6.888, 10.334], [4.966, 8.408, 0.837], [6.266, 3.478, 2.536], [7.902, 2.184, 1.239], [5.793, 2.076, 9.871], [2.291, 7.163, 5.661], [4.534, 7.402, 8.921], [9.974, 7.605, 7.154], [2.214, 0.014, 5.788], [7.208, 10.209, 8.858], [9.334, 3.522, 4.726], [1.355, 8.891, 0.203], [2.33, 1.831, 2.354], [10.293, 9.534, 4.8], [8.17, 9.977, 1.36], [4.387, 5.52, 5.35], [6.412, 3.633, 7.385], [2.931, 2.407, 6.598], [2.168, 9.63, 8.414], [8.212, 4.659, 9.843], [4.671, 8.545, 6.465], [6.9, 6.116, 4.117], [1.932, 6.953, 8.2], [5.181, 1.239, 6.754], [2.758, 10.047, 3.18], [2.482, 4.119, 10.342], [4.084, 3.034, 4.237], [0.069, 9.648, 2.242], [4.697, 5.491, 2.36], [0.302, 5.562, 1.977], [3.391, 1.623, 9.142], [0.625, 1.391, 0.35], [1.09, 2.243, 4.765], [0.829, 4.659, 7.949], [5.533, 0.624, 1.336], [8.735, 4.773, 7.359], [6.616, 9.358, 3.649]], "Sc": [[4.175, 3.494, 9.536], [9.222, 0.913, 0.434], [0.326, 8.805, 8.701], [6.576, 0.597, 5.191], [9.736, 3.582, 8.806], [1.266, 3.155, 1.121]]}}, "structure_relaxed_by_dft": {"cubic_cell_side_angstrom": 10.564, "positions_angstrom": {"Al": [[1.323, 3.147, 6.396], [6.529, 5.238, 2.624], [9.167, 8.822, 6.091], [4.077, 3.75, 2.555], [4.589, 0.742, 10.269], [6.085, 2.325, 1.078], [8.8, 0.291, 8.263], [8.677, 6.407, 3.821]], "Hf": [[3.402, 0.45, 7.454], [4.817, 9.715, 2.606], [9.041, 5.514, 0.82], [8.712, 9.474, 3.191], [1.429, 5.632, 9.73], [8.278, 3.104, 6.304], [3.81, 6.647, 7.071], [6.097, 8.666, 8.034], [0.616, 6.136, 6.513], [6.177, 7.781, 5.038], [5.068, 6.478, 0.394], [3.233, 6.283, 3.81], [0.421, 4.269, 3.726], [1.627, 0.079, 1.481], [8.179, 2.73, 3.171], [0.504, 7.634, 1.674], [4.738, 3.503, 6.105], [3.225, 8.667, 9.93], [7.053, 5.451, 8.366], [2.898, 1.343, 4.253]], "Mg": [[1.725, 8.948, 4.624], [0.157, 0.698, 5.757], [6.56, 1.561, 8.222], [7.91, 8.918, 10.347]], "O": [[1.562, 4.627, 5.457], [10.214, 2.899, 2.4], [8.357, 7.909, 4.741], [8.429, 4.875, 2.717], [9.561, 9.847, 9.677], [5.536, 5.021, 9.675], [6.24, 6.703, 6.926], [9.955, 10.076, 7.205], [2.878, 6.707, 0.239], [4.822, 0.509, 4.172], [4.368, 3.036, 0.994], [7.184, 7.41, 9.284], [7.241, 9.239, 6.345], [2.417, 4.522, 2.858], [7.945, 1.192, 6.836], [8.308, 0.813, 3.906], [3.913, 4.653, 7.64], [6.942, 6.166, 1.166], [4.695, 9.99, 8.942], [10.355, 2.43, 7.009], [8.795, 1.811, 9.201], [6.784, 2.74, 4.951], [4.527, 7.857, 3.735], [1.807, 7.531, 3.144], [10.537, 4.246, 10.481], [10.151, 5.965, 4.698], [3.34, 10.349, 0.533], [9.103, 7.433, 2.327], [10.318, 6.866, 10.339], [4.944, 8.421, 0.849], [6.235, 3.485, 2.534], [7.873, 2.187, 1.238], [5.788, 2.061, 9.858], [2.265, 7.148, 5.657], [4.529, 7.384, 8.906], [9.941, 7.592, 7.149], [2.194, 0.022, 5.773], [7.218, 10.177, 8.84], [9.316, 3.499, 4.709], [1.361, 8.85, 0.221], [2.319, 1.828, 2.352], [10.255, 9.521, 4.779], [8.124, 9.964, 1.361], [4.401, 5.551, 5.338], [6.438, 3.63, 7.387], [2.964, 2.395, 6.548], [2.183, 9.596, 8.388], [8.218, 4.64, 9.8], [4.653, 8.528, 6.468], [6.876, 6.099, 4.114], [1.903, 6.936, 8.191], [5.208, 1.234, 6.765], [2.748, 10.032, 3.173], [2.46, 4.072, 10.267], [4.079, 3.057, 4.205], [0.024, 9.661, 2.211], [4.693, 5.517, 2.339], [0.286, 5.569, 1.989], [3.399, 1.605, 9.099], [0.631, 1.382, 0.333], [1.09, 2.263, 4.752], [0.851, 4.619, 7.936], [5.491, 0.639, 1.359], [8.772, 4.789, 7.322], [6.592, 9.339, 3.65]], "Sc": [[4.175, 3.48, 9.495], [9.205, 0.911, 0.459], [0.34, 8.783, 8.676], [6.564, 0.59, 5.207], [9.744, 3.562, 8.809], [1.284, 3.121, 1.098]]}}, "run_times": ["melt and quench on the learned potential PET-MAD-S 1.6 (with VASP's single points, to correct its pressure), 6 runs (98 to 103 atoms): 5,812 to 8,053 s each on 4 vCPUs (AMD EPYC, Intel Xeon).", "r²SCAN+rVV10 relaxation in VASP, 6 runs (98 to 103 atoms): 301 to 1,482 s each on 16 vCPUs (AMD EPYC, Intel Xeon).", "r²SCAN response to a field in VASP, 4 runs (98 to 103 atoms): 1,814 to 2,163 s each on 16 vCPUs (AMD EPYC).", "r²SCAN+rVV10 force constants in VASP, 4 runs (98 to 103 atoms): 729 to 1,220 s each on 16 vCPUs (AMD EPYC, Intel Xeon).", "r²SCAN+rVV10 elastic constants in VASP, 6 runs (98 to 103 atoms): 1,066 to 3,000 s each on 16 vCPUs (AMD EPYC, Intel Xeon).", "HSE06 levels in VASP, 4 runs (98 to 103 atoms): 163 to 367 s each on 16 vCPUs (AMD EPYC, Intel Xeon).", "r²SCAN optical spectrum in VASP, 4 runs (98 to 103 atoms): 502 to 1,246 s each on 16 vCPUs (AMD EPYC, Intel Xeon)."]}